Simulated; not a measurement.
{"formula": "FeCo3", "space_group": "P4/mmm", "property": "phonon-limited electrical resistivity", "method": {"name": "Harmonic phonons and their coupling to each spin's electrons by linear response in PBEsol, without spin–orbit coupling, and then the Boltzmann equation with the spins held in the ground state's order, whose result our own script scales to the converged plasma energies", "program": "dft", "known_error": "It leaves out magnons and disorder of the spins, and in our tests it gave 0.24 to 0.79 times the measured resistivities of seven magnets that are ordered at 300 K, and Fe's current a polarisation of 21%, against 77% measured in a film (arXiv:2412.20531)."}, "notes": ["Its metals are perfectly ordered here, and a real alloy of them may not be. The resistivity is the ordered model's. Scattering by disorder is left out, and can far outweigh the phonons', so the disordered alloy's may be many times higher.", "The mesh of phonons stands for a supercell 13 Å wide.", "The current is shared between the spins by Ziman's formula, as if only phonons scattered, and no collision flipped a spin.", "Magnons and disorder of the spins are left out. They add to the resistivity and mix the two spins' currents, the more so the nearer the ordering temperature is, which isn't calculated here.", "A magnet's phonons are interpolated plainly, with no correction from the mesh for the Fermi surface, which can put λ a fifth or more off.", "These numbers are for spins that are held in order, which can itself make directions differ. If the real crystal orders only below 300 K, or not at all, then at 300 K its current isn't polarised, and any disordered moments may scatter more than the phonons do.", "It's in PBEsol since we don't run r²SCAN's linear response on magnets.", "The remaining notes are on the crystal's structure and ground state.", "r²SCAN puts the magnetic metals Cr, Fe and Co too low in energy beside many of their compounds, so one that has been made can seem unstable, most of all where that element is among its competing phases.", "r²SCAN can give a metal moments that are too large, or that the real one lacks, and can choose the wrong order."], "caution": "Some of these results are doubtful; see the notes after them.", "values": {"resistivity_300K_microohm_cm": 3.5, "current_weighted_mean_free_path_300K_nm": 42, "currents_spin_polarisation_towards_the_majority_percent": 87, "largest_size_of_that_polarisation_along_any_direction_percent": 90, "carriers_by_spin": {"majority": {"plasma_energy_eV": 5.1, "states_at_fermi_level_per_eV_per_atom": 0.19, "electron_phonon_coupling_lambda": 0.13, "transport_electron_phonon_coupling": 0.1}, "minority": {"plasma_energy_eV": 4.2, "states_at_fermi_level_per_eV_per_atom": 0.88, "electron_phonon_coupling_lambda": 0.76, "transport_electron_phonon_coupling": 0.92}}}, "structure": {"cell": {"a": 2.473, "c": 7.252}, "sites": [["Fe", "1a", 0, 0, 0], ["Co", "1b", 0, 0, 0.5], ["Co", "2h", 0.5, 0.5, 0.261]], "relaxed_in": "r²SCAN", "starting_structure": "a calculated one from the Materials Project"}, "ground_state": {"method": "r²SCAN", "program": "dft", "energy_above_hull_meV_per_atom": 110, "magnetic_order": "ferromagnetic"}, "notes_on_the_results": {"notes": ["The values aren't for the structure given, but for the one to which it relaxes again in PBEsol, where its volume is 4.3% smaller and its cell's proportions change by 3%. The moments within its atoms' spheres are 15% below the ground state's, and its net moment is 7.21 μB per formula unit, against the ground state's 8.23.", "Any mean free path isn't scaled to the converged plasma energies, and its convergence wasn't checked. With an eighth of the points on the mesh for the Fermi surface, the resistivity differs by 1%. For any spin that carries much of the current, the full mesh's density of states is within 3% of the converged one. The phonons' own mesh wasn't refined. At q = (0, 0, 0.5), q = (0.5, 0, 0) and q = (0.5, 0.5, 0.5) in the reciprocal axes of the cell that is given, where a distortion would double the primitive cell, the phonons are merely interpolated, so an instability there could be missed.", "The remaining notes are on the crystal's structure and ground state.", "Another structure of this formula, one from the Materials Project in space group Pm-3m, lies 14 meV per atom below the crystal."]}, "run_times": {"this_property": ["PBEsol single point (4 atoms, 196 k-points, spin-polarised): 6 s on 4 vCPUs (Intel Xeon).", "PBEsol relaxation (4 atoms, 864 k-points, spin-polarised, 8 steps): 30 s on 4 vCPUs (Intel Xeon).", "PBEsol relaxation (4 atoms, 5,054 k-points, spin-polarised, 5 steps): 10 s on 16 vCPUs (AMD EPYC).", "PBEsol DFPT electron–phonon coupling with its ground state and Boltzmann resistivity (4 atoms, 972 k-points, 36-point q-mesh, 18,432-point fine k- and q-mesh, spin-polarised): 27 min on 60 vCPUs (Intel Xeon).", "Together these used 27 vCPU-hours."]}}